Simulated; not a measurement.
{"formula": "In0.5Al1.5O3", "space_group": "R-3c", "property": "random alloy", "of": {"alloy": "(In1-xAlx)2O3", "x": 0.75}, "method": {"name": "r²SCAN on a special quasirandom cell of 120 atoms, at 0 K and without the entropy of mixing; the gap is HSE06's without spin–orbit coupling, self-consistent on one k-point, plus what a dense mesh adds in the end members, and with degenerate band edges averaged", "program": "The DFT code, and icet 4.0 for the arrangement", "known_error": "In our tests on crystals other than halides to which it gave 4 to 6 eV, HSE06 missed 14 measured band gaps by 0.4 eV on average, nearly always too narrow, and 28 edges of absorption by as much, either way."}, "notes": ["The distances are means over each shared site's 6 nearest atoms.", "The formation energy is relative to fcc Al, tetragonal In and O₂ molecules.", "Coordinates of k are in the reciprocal axes of the conventional cell."], "values": {"band_gap_eV": 5.29, "band_gap_with_spin_orbit_eV": 5.29, "gap_type": null, "bowing_at_this_x_eV": null, "end_members_gaps_in_this_structure_eV": {"In2O3": 2.74, "Al2O3": 8.1}, "mixing_energy_meV_per_atom": 85.5, "interaction_parameter_eV_per_shared_site": 1.14, "formation_energy_eV_per_atom": -2.853, "density_g_per_cm3": 5.08, "volume_Å3_per_atom": 9.54, "volume_above_vegards_law_percent": 0.9, "mean_nearest_neighbour_distances_Å": {"In–O": 2.14, "Al–O": 1.95}}, "structure": {"cell": {"a": 4.966, "c": 13.407}, "sites": [[{"In": 0.25, "Al": 0.75}, "12c", 0, 0, 0.145], ["O", "18e", 0.3041, 0, 0.25]], "relaxed_in": "r²SCAN", "starting_structure": "one between the relaxed In2O3 and Al2O3, both begun in the structure of In2O3, which is a measured one from the Crystallography Open Database"}, "ground_state": {"method": "r²SCAN", "program": "dft", "energy_above_hull_meV_per_atom": 91}, "notes_on_the_results": {"notes": ["The valence top has only 19% of its weight at zone-boundary point k = (0, 0.5, 1), unlike an end member's, so the gap counts as neither direct nor indirect. It may be narrower in a larger cell.", "The bowing has no value, since a band edge is unlike the end members'. Taken as they stand, the gaps would give 9.14 eV.", "That figure is of the gap from zone-boundary point k = (0, 0.5, 1) to Γ, which is 2.77 eV in In2O3 and 8.41 in Al2O3.", "Among measured and predicted phases the hull is of Al2O3 (R-3c) and In2O3 (Ia-3), and lies 6 meV per atom below the end members in this structure, from which the mixing energy is taken.", "The structure is the supercell's average, in In2O3's symmetry, and the atoms lie up to 0.30 Å from its sites. A learned potential took the relaxation's first steps, and DFT finished it."]}, "run_times": {"this_property": ["r²SCAN single point, 2 runs (10 atoms): 4 s (7×7×7 k-mesh) and 5 s (4×4×4 k-mesh, spin-polarised) on 4 vCPUs (AMD EPYC).", "r²SCAN relaxation (10 atoms, 4×4×4 k-mesh, 4 steps): 4 s on 4 vCPUs (AMD EPYC).", "r²SCAN single point with band energies, 3 runs (10 atoms, 4×4×4 k-mesh): from 4 s (bands at 21 k-points) to 7 s (bands at 19 k-points) on 4 vCPUs (AMD EPYC), summing to 16 s.", "The learned potential PET-MAD, first guess at the structure, which DFT may not use (10 atoms): 11 s on 4 vCPUs (Intel Xeon).", "r²SCAN single point, 4 runs (10 atoms): from 6 s (100 k-points, spin-polarised) to 10 s (96 k-points) on 4 vCPUs (Intel Xeon), summing to 31 s.", "r²SCAN relaxation (10 atoms, 100 k-points, 5 steps): 8 s on 4 vCPUs (Intel Xeon).", "r²SCAN relaxation (120 atoms, 2×2×2 k-mesh, 5 steps): 76 s on 16 vCPUs (Intel Xeon).", "r²SCAN single point with band energies, 4 runs (10 atoms): from 4 s (12 k-points, bands at 3 k-points) to 8 s (100 k-points, bands at 101 k-points) on 4 vCPUs (Intel Xeon), summing to 22 s.", "r²SCAN single point with band energies (120 atoms, 1 k-point, bands at 10 k-points): 24 s on 16 vCPUs (Intel Xeon).", "The learned potential PET-MAD, relaxations of the shaken end members, with the choice of their supercell (120 atoms): 38 s on 4 vCPUs (Intel Xeon).", "HSE06 single point with band energies, 4 runs (10 atoms, bands at 3 k-points): from 10 s (4×4×4 k-mesh) to 25 s (12 k-points) on 16 vCPUs (Intel Xeon), summing to 67 s.", "icet and the learned potential PET-MAD, search for a special quasirandom structure, and its relaxation to start DFT from (120 atoms): 97 s on 4 vCPUs (AMD EPYC).", "r²SCAN+SOC single point with band energies, 2 runs (10 atoms, 12 k-points, bands at 3 k-points): 7 to 12 s each on 4 vCPUs (Intel Xeon).", "HSE06 single point with unfolded bands (120 atoms, 1 k-point, bands at 3 k-points): 17 min on 16 vCPUs (Intel Xeon).", "Together these used 5.6 vCPU-hours.", "Its runs, timed or not, include those on its pure end members."]}}